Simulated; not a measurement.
{"formula": "La3Pd4Sb4", "space_group": "Immm", "property": "Mössbauer parameters", "of": {"nucleus": "121Sb"}, "method": {"name": "r²SCAN", "program": "dft", "known_error": "In our tests its isomer shifts missed 16 measured ones by 0.5 mm/s on average, and its quadrupole couplings missed 83 measured ones of various elements, three of them Sb's, by 10% in the median."}, "notes": ["The parameters are for atoms at rest. Velocities are for the γ ray of 37.13 keV. The coupling is eQVzz, for the ground level's tabulated quadrupole moment Q of −543 mb (Stone, IAEA, INDC(NDS)-0833, 2021). A site's number counts its element's sites in the structure's order.", "The isomer shift is against InSb, from the density at the nucleus by a straight line that is fitted to the measured shifts of 16 sites. In our tests that line put InSb itself at +0.47 mm/s, and not at zero. How well it ranks similar crystals hasn't been tested.", "Spin–orbit coupling is left out, which can move the gradients at and beside Sb. In our tests it moved some heavy elements' by next to nothing, and Bi's in Bi₂Se₃ by over half."], "values": {"sites": {"Sb1": {"isomer_shift_mm_per_s": 1.3, "quadrupole_coupling_mm_per_s": -11.98, "Vzz_1e21_V_per_m2": 27.3, "asymmetry": 0.06, "Vzz_axis": "along c"}, "Sb2": {"isomer_shift_mm_per_s": 1.95, "quadrupole_coupling_mm_per_s": 2.67, "Vzz_1e21_V_per_m2": -6.09, "asymmetry": 0.21, "Vzz_axis": "along a"}}, "mean_isomer_shift_mm_per_s": 1.62}, "structure": {"cell": {"a": 4.412, "b": 4.628, "c": 26.568}, "sites": [["La", "2a", 0, 0, 0], ["La", "4j", 0.5, 0, 0.3454], ["Pd", "4i", 0, 0, 0.2529], ["Pd", "4j", 0.5, 0, 0.0957], ["Sb", "4i", 0, 0, 0.4458], ["Sb", "4j", 0.5, 0, 0.1942]], "relaxed_in": "r²SCAN", "starting_structure": "a calculated one from the Alexandria database"}, "ground_state": {"method": "r²SCAN", "program": "dft", "energy_above_hull_meV_per_atom": 39, "magnetic_order": "none"}, "notes_on_the_results": {"notes": ["By Löwdin's projections, Sb1's valence shell holds 1.54 s and 3.66 p electrons, of which the p orbital along the axis of Vzz holds 1.01 electrons, and the two across it 1.33 each on average; Sb2's valence shell holds 1.50 s and 3.66 p electrons, of which the p orbital along the axis of Vzz holds 1.26 electrons, and the two across it 1.20 each on average. These counts move charge from anions to cations, so they compare only between sites with like neighbours, and to about 0.03 electron. In our tests such counts followed large changes of a gradient, but not always those of about 10%. In a few test crystals an s electron was worth about −19 mm/s of shift, and a p electron +1."]}, "run_times": {"this_property": ["r²SCAN single point with electric field gradients, 2 runs (11 atoms): 14 s (432 k-points) and 21 s (675 k-points) on 16 vCPUs (AMD EPYC).", "r²SCAN single point (11 atoms, 432 k-points): 27 s on 16 vCPUs (AMD EPYC).", "Together these used 17 vCPU-minutes."]}}